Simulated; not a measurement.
{"formula": "PdHfF6", "space_group": "Fm-3m", "property": "lattice thermal conductivity", "of": {"temperature_K": 300}, "method": {"name": "harmonic phonons by finite displacements in r²SCAN", "program": "Our DFT code for the forces and phonopy 4.13 for the interpolation, with our own scripts for the force constants and sums", "known_error": "In our tests of r²SCAN, 11 of 136 crystals with a measured structure had an imaginary mode, and in 7 crystals whose lowest mode was at 20i to 73i cm⁻¹, VASP's lay within 9 cm⁻¹ of it."}, "notes": ["Its magnetic state has less symmetry than its space group, as has any distortion that comes with it, which can split modes, and where it makes two kinds of one named point, the softer is listed.", "The values leave out spin–orbit coupling.", "The remaining notes are on the crystal's structure and ground state.", "With spin–orbit coupling a gap in r²SCAN is usually too narrow, so it needn't be nearer the real one than the gap without.", "r²SCAN can choose the wrong magnetic order, or give one to a crystal that really has none."], "caution": "Some of these results are doubtful; see the notes after them.", "values": {"conductivity_W_per_m_K": null}, "structure": {"cell": {"a": 8.324}, "sites": [["Pd", "4a", 0, 0, 0], ["Hf", "4b", 0.5, 0.5, 0.5], ["F", "24e", 0.26, 0, 0]], "relaxed_in": "r²SCAN", "starting_structure": "a calculated one from the Open Quantum Materials Database"}, "ground_state": {"method": "r²SCAN", "program": "our DFT code", "energy_above_hull_meV_per_atom": 44, "magnetic_order": "antiferromagnetic"}, "notes_on_the_results": {"notes": ["No conductivity was calculated, since the Boltzmann equation needs every phonon to be real.", "There are imaginary modes at 2 of the 4 wavevectors that were calculated. The lowest calculated mode is 34i cm⁻¹ at Γ. It has 100% of its kinetic energy on F. F moves furthest. So the crystal would distort at 0 K, unless zero-point motion prevents it. Heat can make such a structure stable, which harmonic phonons can't show.", "The remaining notes are on the crystal's structure and ground state.", "Another structure of this formula, one built by analogy in space group R-3, lies 8 meV per atom below the crystal.", "Without a U, the gap in r²SCAN of a compound with moments on an open d shell can be several times too narrow."]}, "run_times": {"this_property": ["Our DFT code, r²SCAN single point (16 atoms, 64 k-points, spin-polarised): 24 s on 4 vCPUs (AMD EPYC).", "Our DFT code, r²SCAN single point, 27 runs (spin-polarised): from 20 s (16 atoms, 64 k-points) to 50 s (32 atoms, 32 k-points) on 16 vCPUs (AMD EPYC), summing to 15 min.", "Our DFT code, PBEsol+U single point, 2 runs (16 atoms, spin-polarised): 11 s (32 k-points) and 23 s (196 k-points) on 4 vCPUs (AMD EPYC).", "Our DFT code, PBEsol+U relaxation (16 atoms, 32 k-points, spin-polarised, 5 steps): 19 s on 4 vCPUs (AMD EPYC).", "Our DFT code, PBEsol+U single point with band energies, 2 runs (16 atoms, 196 k-points, spin-polarised): 18 s (bands at 41 k-points) and 18 s (bands at 68 k-points) on 16 vCPUs (AMD EPYC).", "Our DFT code, PBEsol+U DFPT permittivity and Born charges with their ground state (16 atoms, 32 k-points, further k-points of its own for the field's response, spin-polarised): 45 s on 16 vCPUs (AMD EPYC).", "phonopy, phonon spectrum and thermal properties from given force constants (8 atoms): 4 s on 4 vCPUs (AMD EPYC).", "phonopy, phonon density of states from given force constants (8 atoms): 3 s on 4 vCPUs (AMD EPYC).", "Together these used 4.5 vCPU-hours."]}}